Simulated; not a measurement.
{"formula": "Bi2FeHfO6", "space_group": "P2_1/c", "property": "refractive index and optical absorption", "method": {"name": "r²SCAN+U by independent particles, moved to HSE06's gap, without excitons, local fields, phonons or spin–orbit coupling", "program": "dft", "known_error": "We have no test on magnets, and in our tests on 54 other crystals with direct gaps over 1.2 eV, it missed the refractive index measured below the gap by 3% on average."}, "notes": ["In a magnet one shift for all transitions is crude, and those within an ion's own shell, which colour many such crystals, are missing. If p, d or f levels of Bi form a band edge, spin–orbit coupling mixes them, which can brighten a weak or forbidden transition, though not one that parity forbids, and can shrink the spread between polarisations.", "The onsets share the error of HSE06's gap. In our tests on 44 magnetic insulators of 3d metals, HSE06 missed the measured gap, mostly an edge of absorption, by 0.7 eV on average, and was usually too wide.", "The remaining notes are on the crystal's structure and ground state.", "In our tests on oxides, the gap in r²SCAN with a U missed measured ones by 0.5 eV on average, and was about as often too wide as too narrow.", "With spin–orbit coupling a gap in r²SCAN+U is usually too narrow, so it needn't be nearer the real one than the gap without.", "r²SCAN+U can choose the wrong magnetic order, or give one to a crystal that really has none."], "caution": "Some of these results are doubtful; see the notes after them.", "structure": {"cell": {"a": 5.578, "b": 6.016, "c": 9.561, "beta": 124.68}, "sites": [["Bi", "4e", 0.2399, 0.043, 0.7521], ["Fe", "2a", 0, 0, 0], ["Hf", "2d", 0.5, 0, 0.5], ["O", "4e", 0.1319, 0.1743, 0.4467], ["O", "4e", 0.2778, 0.6982, 0.444], ["O", "4e", 0.3688, 0.0368, 0.2474]], "relaxed_in": "r²SCAN+U (U = 2.5 eV on Fe)", "starting_structure": "a calculated one from the Alexandria database"}, "values": {"refractive_index_at_long_wavelengths": 2.4, "electronic_permittivity": 5.77, "refractive_index_at_589_nm": 2.51, "refractive_index_at_589_nm_by_polarisation": {"along b": 2.48, "at 24° from c": 2.5, "at 11° from a": 2.54}, "birefringence_at_long_wavelengths": 0.061, "birefringence_at_589_nm": 0.066, "abbe_number": 18, "onset_of_direct_absorption_at_1_per_μm_eV": 3.37, "onset_above_band_gap_eV": 0.41, "onset_of_direct_absorption_at_10_per_μm_eV": 4.12, "direct_absorption_at_589_nm_per_μm": 0, "efficiency_of_an_ideal_solar_cell_0.5_μm_thick_by_direct_absorption_percent": 2.6}, "ground_state": {"method": "r²SCAN+U", "program": "dft", "energy_above_hull_meV_per_atom": 71, "magnetic_order": "antiferromagnetic"}, "notes_on_the_results": {"notes": ["Every transition is moved up by 0.36 eV, which makes the least direct gap 2.95 eV, as in HSE06. That is also its band gap.", "The transition across r²SCAN+U's least direct gap is forbidden or nearly so: its Kane energy 2|p|²/m is under 0.01 eV. The first transition at that point whose mean Kane energy is 1 eV or more lies 1.02 eV higher.", "Direct absorption that is under 1 per μm, but can still matter in a thick piece, begins at the least direct gap of 2.95 eV.", "Some polarisation reaches 1 per μm at 3.04 eV, and at 3.68 eV all of them do, a spread of 0.65 eV. The first polarisation lies along b and the last at 37° from b, 38° apart. In between, the strongest absorption falls back to 1.1 per μm, at 3.32 eV.", "Up to 10 eV, the mean ε₂, smoothed by 0.1 eV, has a peak of 9.4 at 6.2 eV.", "Sunlight (AM1.5G) offers 2.1 mA/cm² above the band gap of 2.95 eV, of which a film 500 nm thick on a mirror, with no reflection at its front, absorbs 1.1. With only the radiative loss of a perfect absorber with that gap, a film's efficiency would be 2.6%.", "Spin–orbit coupling, which is left out, narrows the band gap by an estimated 0.64 eV, and may move the onsets by as much. The Abbe number would be lower, with the edge so near to blue light. A solar cell's efficiency could be far from this one.", "The remaining notes are on the crystal's structure and ground state.", "The ground state's band edges weren't searched for again with spin–orbit coupling, so its gap with that may be too wide."]}, "run_times": {"this_property": ["HSE06 single point with band energies, 2 runs (40 atoms, 16 k-points, bands at 3 k-points, spin-polarised): 2.3 to 2.8 min each on 32 vCPUs (AMD EPYC).", "PBEsol+U single point, 2 runs (40 atoms, 9 k-points, spin-polarised): 25 to 34 s each on 4 vCPUs (AMD EPYC).", "PBEsol+U search for the lowest filling of the orbitals (40 atoms, 9 k-points, spin-polarised, light settings): 1.8 min on 4 vCPUs (AMD EPYC).", "r²SCAN+U single point with independent-particle optics (40 atoms, 72 k-points, 36-point k-mesh for the optics, 371 bands, k·p interpolation between the k-points, spin-polarised): 3.8 min on 16 vCPUs (AMD EPYC).", "r²SCAN+U single point with independent-particle optics (40 atoms, 72 k-points, 1 k-point for the optics, 102 empty bands, spin-polarised): 4.4 min on 16 vCPUs (AMD EPYC).", "Together these used 5.1 vCPU-hours."]}}